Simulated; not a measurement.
{"series": "Responses to fields and strains: Al0.67Sc0.33N with n Y on cation sites, in a cell of 48 formula units, as a film at 0% strain", "what_changes": "the number n", "about": "These values are gathered from the members' own records, and the series may have further members that aren't given here. A pair of members is compared in the methods that have both. The methods disagree on it if two put it in opposite orders, each by more than any stated margin, and it's otherwise too close to tell if one is within that margin. Signs are counted likewise. A percentage is null where the mean size is within the margin. Agreement between methods doesn't show that they're right.", "quantities": [{"quantity": "the wurtzite phase's static permittivity along c", "methods_and_checks": ["DFT, for one domain at 0 K, from structures that the learned potential PET-MAD proposed. Each functional has its own relaxations. Against measurements, the static permittivity of stress-free cells in r²SCAN+rVV10 had errors of −35 to +15% (9 values) in AlN and its alloys."], "members": [{"member": "n = 0 (Al32Sc16N48)", "r²SCAN+rVV10": 12.93, "r²SCAN": 12.89, "PBEsol": 13.91, "LDA": 13.77}, {"member": "n = 4 (Al28Sc16Y4N48)", "r²SCAN+rVV10": 13.94, "r²SCAN": 13.94, "PBEsol": 15.07, "LDA": 14.87}, {"member": "n = 8 (Al24Sc16Y8N48)", "r²SCAN+rVV10": 15.77, "r²SCAN": 15.66, "PBEsol": 17.22, "LDA": 17.16}], "agreement": {"margin": 0.05, "all methods": {"on_each_member's_sign": {"agree": 3, "disagree": 0}, "on_each_pair's_order": {"agree": 3, "disagree": 0}}, "r²SCAN against r²SCAN+rVV10": {"on_each_member's_sign": {"agree": 3, "disagree": 0}, "on_each_pair's_order": {"agree": 3, "disagree": 0}, "mean_difference": -0.05, "mean_absolute_difference_as_percent_of_the_mean_size": 0.4, "mean_absolute_difference_in_changes_between_members_as_percent_of_their_mean_size": 3.9}, "PBEsol against r²SCAN+rVV10": {"on_each_member's_sign": {"agree": 3, "disagree": 0}, "on_each_pair's_order": {"agree": 3, "disagree": 0}, "mean_difference": 1.19, "mean_absolute_difference_as_percent_of_the_mean_size": 8.3, "mean_absolute_difference_in_changes_between_members_as_percent_of_their_mean_size": 16.5}, "LDA against r²SCAN+rVV10": {"on_each_member's_sign": {"agree": 3, "disagree": 0}, "on_each_pair's_order": {"agree": 3, "disagree": 0}, "mean_difference": 1.05, "mean_absolute_difference_as_percent_of_the_mean_size": 7.4, "mean_absolute_difference_in_changes_between_members_as_percent_of_their_mean_size": 19.4}}}, {"quantity": "the wurtzite phase's e33, in C/m²", "methods_and_checks": ["DFT, for one domain at 0 K, from structures that the learned potential PET-MAD proposed. Each functional has its own relaxations. Against measurements, the constants e of stress-free cells in r²SCAN+rVV10 had errors of −13 to +24% (14 values) in AlN and its alloys."], "members": [{"member": "n = 0 (Al32Sc16N48)", "r²SCAN+rVV10": 2.52, "r²SCAN": 2.42, "PBEsol": 2.69, "LDA": 2.86}, {"member": "n = 4 (Al28Sc16Y4N48)", "r²SCAN+rVV10": 2.6, "r²SCAN": 2.51, "PBEsol": 2.8, "LDA": 2.94}, {"member": "n = 8 (Al24Sc16Y8N48)", "r²SCAN+rVV10": 2.94, "r²SCAN": 2.82, "PBEsol": 3.2, "LDA": 3.38}], "agreement": {"margin": 0.015, "all methods": {"on_each_member's_sign": {"agree": 3, "disagree": 0}, "on_each_pair's_order": {"agree": 3, "disagree": 0}}, "r²SCAN against r²SCAN+rVV10": {"on_each_member's_sign": {"agree": 3, "disagree": 0}, "on_each_pair's_order": {"agree": 3, "disagree": 0}, "mean_difference": -0.103, "mean_absolute_difference_as_percent_of_the_mean_size": 3.8, "mean_absolute_difference_in_changes_between_members_as_percent_of_their_mean_size": 7.1}, "PBEsol against r²SCAN+rVV10": {"on_each_member's_sign": {"agree": 3, "disagree": 0}, "on_each_pair's_order": {"agree": 3, "disagree": 0}, "mean_difference": 0.21, "mean_absolute_difference_as_percent_of_the_mean_size": 7.8, "mean_absolute_difference_in_changes_between_members_as_percent_of_their_mean_size": 21.4}, "LDA against r²SCAN+rVV10": {"on_each_member's_sign": {"agree": 3, "disagree": 0}, "on_each_pair's_order": {"agree": 3, "disagree": 0}, "mean_difference": 0.373, "mean_absolute_difference_as_percent_of_the_mean_size": 13.9, "mean_absolute_difference_in_changes_between_members_as_percent_of_their_mean_size": 23.8}}}, {"quantity": "the wurtzite phase's d33 with its plane clamped, in pm/V", "methods_and_checks": ["DFT, for one domain at 0 K, from structures that the learned potential PET-MAD proposed. Each functional has its own relaxations. Against measurements, the constants d of stress-free cells in r²SCAN+rVV10 had errors of −22 to +28% (9 values) in AlN and its alloys."], "members": [{"member": "n = 0 (Al32Sc16N48)", "r²SCAN+rVV10": 12.06, "r²SCAN": 11.35, "PBEsol": 14.55, "LDA": 15.35}, {"member": "n = 4 (Al28Sc16Y4N48)", "r²SCAN+rVV10": 13.34, "r²SCAN": 12.73, "PBEsol": 16.28, "LDA": 16.73}, {"member": "n = 8 (Al24Sc16Y8N48)", "r²SCAN+rVV10": 17.49, "r²SCAN": 16.56, "PBEsol": 21.83, "LDA": 22.37}], "agreement": {"margin": 0.05, "all methods": {"on_each_member's_sign": {"agree": 3, "disagree": 0}, "on_each_pair's_order": {"agree": 3, "disagree": 0}}, "r²SCAN against r²SCAN+rVV10": {"on_each_member's_sign": {"agree": 3, "disagree": 0}, "on_each_pair's_order": {"agree": 3, "disagree": 0}, "mean_difference": -0.75, "mean_absolute_difference_as_percent_of_the_mean_size": 5.2, "mean_absolute_difference_in_changes_between_members_as_percent_of_their_mean_size": 5.9}, "PBEsol against r²SCAN+rVV10": {"on_each_member's_sign": {"agree": 3, "disagree": 0}, "on_each_pair's_order": {"agree": 3, "disagree": 0}, "mean_difference": 3.26, "mean_absolute_difference_as_percent_of_the_mean_size": 22.8, "mean_absolute_difference_in_changes_between_members_as_percent_of_their_mean_size": 34.1}, "LDA against r²SCAN+rVV10": {"on_each_member's_sign": {"agree": 3, "disagree": 0}, "on_each_pair's_order": {"agree": 3, "disagree": 0}, "mean_difference": 3.85, "mean_absolute_difference_as_percent_of_the_mean_size": 27.0, "mean_absolute_difference_in_changes_between_members_as_percent_of_their_mean_size": 29.3}}}, {"quantity": "the wurtzite phase's thickness coupling kt², in %", "methods_and_checks": ["DFT, for one domain at 0 K, from structures that the learned potential PET-MAD proposed. Each functional has its own relaxations. Against measurements, the coupling of stress-free cells in r²SCAN+rVV10 had errors of −4 to +94% (7 values) in AlN and its alloys."], "members": [{"member": "n = 0 (Al32Sc16N48)", "r²SCAN+rVV10": 21.0, "r²SCAN": 19.4, "PBEsol": 24.1, "LDA": 26.5}, {"member": "n = 4 (Al28Sc16Y4N48)", "r²SCAN+rVV10": 21.9, "r²SCAN": 20.5, "PBEsol": 25.4, "LDA": 27.2}, {"member": "n = 8 (Al24Sc16Y8N48)", "r²SCAN+rVV10": 26.9, "r²SCAN": 25.2, "PBEsol": 31.4, "LDA": 33.2}], "agreement": {"margin": 0.15, "all methods": {"on_each_member's_sign": {"agree": 3, "disagree": 0}, "on_each_pair's_order": {"agree": 3, "disagree": 0}}, "r²SCAN against r²SCAN+rVV10": {"on_each_member's_sign": {"agree": 3, "disagree": 0}, "on_each_pair's_order": {"agree": 3, "disagree": 0}, "mean_difference": -1.57, "mean_absolute_difference_as_percent_of_the_mean_size": 6.7, "mean_absolute_difference_in_changes_between_members_as_percent_of_their_mean_size": 5.1}, "PBEsol against r²SCAN+rVV10": {"on_each_member's_sign": {"agree": 3, "disagree": 0}, "on_each_pair's_order": {"agree": 3, "disagree": 0}, "mean_difference": 3.7, "mean_absolute_difference_as_percent_of_the_mean_size": 15.9, "mean_absolute_difference_in_changes_between_members_as_percent_of_their_mean_size": 23.7}, "LDA against r²SCAN+rVV10": {"on_each_member's_sign": {"agree": 3, "disagree": 0}, "on_each_pair's_order": {"agree": 3, "disagree": 0}, "mean_difference": 5.7, "mean_absolute_difference_as_percent_of_the_mean_size": 24.5, "mean_absolute_difference_in_changes_between_members_as_percent_of_their_mean_size": 16.9}}}, {"quantity": "the wurtzite phase's C33, in GPa", "methods_and_checks": ["DFT, for one domain at 0 K, from structures that the learned potential PET-MAD proposed. Each functional has its own relaxations. Against measurements, the stiffness of stress-free cells in r²SCAN+rVV10 had errors of −16 to +14% (19 values) in AlN and its alloys."], "members": [{"member": "n = 0 (Al32Sc16N48)", "r²SCAN+rVV10": 209.0, "r²SCAN": 213.0, "PBEsol": 185.0, "LDA": 187.0}, {"member": "n = 4 (Al28Sc16Y4N48)", "r²SCAN+rVV10": 195.0, "r²SCAN": 197.0, "PBEsol": 172.0, "LDA": 176.0}, {"member": "n = 8 (Al24Sc16Y8N48)", "r²SCAN+rVV10": 168.0, "r²SCAN": 170.0, "PBEsol": 147.0, "LDA": 151.0}], "agreement": {"margin": 1.5, "all methods": {"on_each_member's_sign": {"agree": 3, "disagree": 0}, "on_each_pair's_order": {"agree": 3, "disagree": 0}}, "r²SCAN against r²SCAN+rVV10": {"on_each_member's_sign": {"agree": 3, "disagree": 0}, "on_each_pair's_order": {"agree": 3, "disagree": 0}, "mean_difference": 2.67, "mean_absolute_difference_as_percent_of_the_mean_size": 1.4, "mean_absolute_difference_in_changes_between_members_as_percent_of_their_mean_size": 4.9}, "PBEsol against r²SCAN+rVV10": {"on_each_member's_sign": {"agree": 3, "disagree": 0}, "on_each_pair's_order": {"agree": 3, "disagree": 0}, "mean_difference": -22.7, "mean_absolute_difference_as_percent_of_the_mean_size": 11.9, "mean_absolute_difference_in_changes_between_members_as_percent_of_their_mean_size": 7.3}, "LDA against r²SCAN+rVV10": {"on_each_member's_sign": {"agree": 3, "disagree": 0}, "on_each_pair's_order": {"agree": 3, "disagree": 0}, "mean_difference": -19.3, "mean_absolute_difference_as_percent_of_the_mean_size": 10.1, "mean_absolute_difference_in_changes_between_members_as_percent_of_their_mean_size": 12.2}}}]}